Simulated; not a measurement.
{"formula": "Na5Co3F14", "space_group": "P2_1/c", "property": "effective masses", "method": {"name": "r²SCAN+U without spin–orbit coupling or phonons, as the bare bands' conductivity masses, averaged over each edge's carriers at 300 K", "program": "The DFT code and BoltzTraP2 26.3.1"}, "notes": ["A carrier's mass is the harmonic mean over directions.", "The distance to the next band is the least at one k-point, among the states within 0.1 eV of the edge.", "A density-of-states mass is that of one band with both spins which would hold as many carriers.", "The moments are held in their order, which a real crystal may have lost at 300 K. Another order, even of nearly the same energy, can halve or double a heavy mass.", "Values are capped at 50 mₑ. A heavier mass is only rough, and the interpolation's noise can make it far too light.", "These masses can depend strongly on the U, and with the same U two codes differed by a quarter in one of our tests. Real carriers in such a crystal may hop as small polarons, which are left out.", "Coordinates of k are in the reciprocal axes of the conventional cell.", "The remaining notes are on the crystal's structure and ground state.", "In our tests on five chlorides and bromides, the gap in r²SCAN with a U was up to 1.5 eV too narrow. We have tested no fluoride, whose gap may be several eV too narrow.", "r²SCAN+U can choose the wrong magnetic order, or give one to a crystal that really has none.", "With a U, an order of the d orbitals can distort a crystal far more than it really does."], "caution": "Some of these results are doubtful; see the notes after them.", "structure": {"cell": {"a": 7.352, "b": 7.282, "c": 12.51, "beta": 125.81}, "sites": [["Na", "2a", 0, 0, 0], ["Na", "4e", 0.0017, 0.1907, 0.75], ["Na", "4e", 0.4642, 0.7348, 0.2221], ["Co", "2b", 0.5, 0, 0], ["Co", "2c", 0, 0, 0.5], ["Co", "2d", 0.5, 0, 0.5], ["F", "4e", 0.0795, 0.7202, 0.1062], ["F", "4e", 0.1879, 0.1472, 0.646], ["F", "4e", 0.1881, 0.5642, 0.3725], ["F", "4e", 0.2295, 0.5721, 0.978], ["F", "4e", 0.3702, 0.5618, 0.8272], ["F", "4e", 0.3912, 0.2486, 0.4339], ["F", "4e", 0.4195, 0.0194, 0.1168]], "relaxed_in": "r²SCAN+U (U = 2.3 eV on Co)", "starting_structure": "a calculated one from the Materials Cloud three-dimensional crystals database, as copied in the data set Massive Atomic Diversity"}, "values": {"electron_mass_mₑ": "over 50", "electron_masses_by_direction_mₑ": {"along b": "over 50", "at 8° from a": "over 50", "at 8° from the normal to the ab plane": "over 50"}, "electron_density_of_states_mass_mₑ": 23, "effective_density_of_conduction_states_at_300_K_per_cm3": 2.8e+21, "conduction_bottom_at": "zone-boundary point k = (0.5, 0.5, 0)", "distance_to_the_next_conduction_band_of_its_spin_eV": 0.0, "distance_to_the_conduction_bottom_of_the_other_spin_eV": 0.13, "hole_mass_mₑ": 27, "hole_masses_by_direction_mₑ": {"along b": 18, "along a": 20, "normal to the ab plane": "over 50"}, "hole_density_of_states_mass_mₑ": 11, "effective_density_of_valence_states_at_300_K_per_cm3": 9.4e+20, "valence_top_at": "zone-boundary point k = (0.5, 0.5, −0.5)", "distance_to_the_next_valence_band_of_its_spin_eV": 0.0, "distance_to_the_valence_top_of_the_other_spin_eV": 0.13}, "ground_state": {"method": "r²SCAN+U", "program": "dft", "energy_above_hull_meV_per_atom": 4, "magnetic_order": "ferrimagnetic"}, "notes_on_the_results": {"notes": ["The conduction band comes within 0.02 eV of its bottom at the zone-boundary point k = (0.5, 0.5, −0.5) too.", "Electrons, whose edge lies at the zone-boundary point k = (0.5, 0.5, 0): 240 mₑ along b, 390 at 8° from a and 2000 at 8° from the normal to the ab plane, with a harmonic mean of 410. Their band comes within 0.02 eV of that edge at the zone-boundary point k = (0.5, 0.5, −0.5), where the gap counts as direct. Their density-of-states mass, that of one band with both spins which would hold as many carriers as all their valleys do, is 22.9 mₑ. Two bands of one spin meet at the edge, to within 5 meV. The other spin's edge lies about 0.13 eV higher.", "Holes, whose edge lies at the zone-boundary point k = (0.5, 0.5, −0.5): 17.6 mₑ along b, 20.1 along a and 200 normal to the ab plane, with a harmonic mean of 26.9. Their density-of-states mass, that of one band with both spins which would hold as many carriers as all their valleys do, is 11.2 mₑ. Two bands of one spin meet at the edge, to within 5 meV. The other spin's edge lies about 0.13 eV lower.", "The gap of these bands, 2.40 eV, is well under HSE06's, 4.04, but HSE06 can overstate the gaps of such compounds, so either may be the nearer.", "The remaining notes are on the crystal's structure and ground state.", "The crystal's relaxation moved far from the starting structure.", "The crystal's relaxation began in space group P4/mnc with 44 atoms in the primitive cell, and didn't keep that symmetry."], "on_the_method": {"known_error": "We have no test on magnets or on bands as narrow as its electrons' and holes', whose masses depend strongly on the functional and the U, and whose real carriers often hop as small polarons."}}, "run_times": {"this_property": ["r²SCAN+U single point with band energies, 7 runs (44 atoms, 72 k-points, spin-polarised): from 33 s (bands at 1 k-point) to 3.1 min (bands at 160 k-points) on 16 vCPUs, summing to 13 min.", "BoltzTraP2, band interpolation and Boltzmann transport (44 atoms, 24 bands, 68 irreducible k-points): 7 s on 4 vCPUs (AMD EPYC).", "Together these used 3.6 vCPU-hours."]}}